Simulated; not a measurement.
{"formula": "InOCl", "space_group": "Pmmn", "property": "effective masses", "method": {"name": "r²SCAN+rVV10 without spin–orbit coupling or phonons, as the bare bands' conductivity masses, averaged over each edge's carriers at 300 K", "program": "The DFT code and BoltzTraP2 26.3.1", "known_error": "In our tests against HSE06 with spin–orbit coupling, r²SCAN's mean masses were 8% off for the electrons of 12 semiconductors and 13% off for the holes of nine, which were mostly too light."}, "notes": ["The layers lie in the ab plane.", "A carrier's mass is the harmonic mean over directions.", "The distance to the next band is the least at one k-point, among the states within 0.1 eV of the edge.", "Coordinates of k are in the reciprocal axes of the conventional cell.", "The remaining notes are on the crystal's structure and ground state.", "The gap in r²SCAN+rVV10 is typically 20 to 30% too narrow, by our tests."], "caution": "The crystal's structure or ground state is in some doubt; see the notes after the results.", "values": {"electron_mass_mₑ": 0.35, "electron_masses_by_direction_mₑ": {"along a": 0.3, "along b": 0.34, "along c": 0.43}, "electron_mass_within_layers_mₑ": 0.32, "electron_density_of_states_mass_mₑ": 0.35, "effective_density_of_conduction_states_at_300_K_per_cm3": 5.1e+18, "conduction_bottom_at": "Γ", "distance_to_the_next_conduction_band_eV": 2.57, "hole_mass_mₑ": 1.7, "hole_masses_by_direction_mₑ": {"along b": 0.74, "along a": 2.9, "along c": 15}, "hole_mass_within_layers_mₑ": 1.2, "hole_density_of_states_mass_mₑ": 6.1, "effective_density_of_valence_states_at_300_K_per_cm3": 3.8e+20, "valence_top_at": "zone-boundary point k = (0.5, 0.5, 0)", "distance_to_the_next_valence_band_eV": 0.0}, "structure": {"origin_choice": 2, "cell": {"a": 3.533, "b": 4.077, "c": 8.064}, "sites": [["In", "2a", 0.25, 0.25, 0.1233], ["O", "2b", 0.25, 0.75, 0.0459], ["Cl", "2b", 0.25, 0.75, 0.6535]], "relaxed_in": "r²SCAN+rVV10", "starting_structure": "a calculated one from the Materials Project"}, "ground_state": {"method": "r²SCAN+rVV10", "program": "dft", "energy_above_hull_meV_per_atom": 0, "magnetic_order": "none"}, "notes_on_the_results": {"notes": ["Two bands meet at the valence top.", "The remaining notes are on the crystal's structure and ground state.", "Learned potentials relaxed some other structures of this formula and put them higher, and DFT didn't calculate them, so one may still be lower."]}, "run_times": {"this_property": ["r²SCAN+rVV10 single point with band energies, 3 runs (6 atoms, 80 k-points): from 5 s (bands at 1 k-point) to 11 s (bands at 135 k-points) on 4 vCPUs (AMD EPYC), summing to 26 s.", "r²SCAN+rVV10 single point with band energies, 4 runs (6 atoms, 80 k-points): from 6 s (bands at 249 k-points) to 7 s (bands at 320 k-points) on 16 vCPUs (AMD EPYC), summing to 26 s.", "BoltzTraP2, band interpolation and Boltzmann transport (6 atoms, 4 bands, 721 irreducible k-points): 31 s on 4 vCPUs (AMD EPYC).", "Together these used 11 vCPU-minutes."]}}